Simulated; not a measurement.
{"title": "Selective deposition: GaMe₃ [trimethylgallium] on a layer of the inhibitor SiMe₃(NMe₂) [(dimethylamino)trimethylsilane] on amorphous Al₂O₃ with 7.2 OH per nm²", "layer": {"each_molecule_binds_by": "SiMe₃(NMe₂) + H* → SiC₃H₉* + C₂H₇N", "molecules_in_the_full_cell": 3, "molecules_per_nm2": 2.7, "note": "The layer is taken as given here, whether or not it would form and last at a process's temperature."}, "notation": "A star marks what is bound to the surface, and an inhibitor's group is written as its formula in square brackets.", "series": [{"series": "Selective deposition: GaMe₃ [trimethylgallium] on a layer of SiMe₃(NMe₂) [(dimethylamino)trimethylsilane] on each surface", "what_changes": "the surface"}, {"series": "Selective deposition: each precursor on a layer of SiMe₃(NMe₂) [(dimethylamino)trimethylsilane] on amorphous Al₂O₃ with 7.2 OH per nm²", "what_changes": "the precursor"}, {"series": "Selective deposition: GaMe₃ [trimethylgallium] on a layer of each inhibitor on amorphous Al₂O₃ with 7.2 OH per nm²", "what_changes": "the inhibitor"}], "method": {"slab": "The slab was cut from a glass that the learned potential PET-MAD-S 1.6 quenched from the melt, and that r²SCAN+rVV10 relaxed to zero stress. Its lower part is held, and carries three split water molecules. That potential placed the water, and annealed the slab, and r²SCAN+rVV10 then chose among several forms. Learned potentials proposed the layer's packing. For this record DFT relaxed all but the 52 held atoms of the slab's 147 (Al₃₆Si₃C₉H₃₈O₆₁), in a periodic cell of 10.36 by 10.70 Å at 90° (1.11 nm²) that is 30 Å high. Those atoms and that height are the full layer's.", "dft": "Plane-wave PAW DFT, with a cutoff of 540 eV (around which the plane waves fade out), the Γ point alone, Gaussian smearing of 0.01 eV and a dipole correction. Each gas is one molecule in a box, at the same cutoff. Structures were converged on r²SCAN+rVV10's own forces, to 0.05 eV/Å, or at worst 0.1, unless a doubt says otherwise, by our optimiser, in which a learned potential only chooses the next point. Each energy is then a single point with a search for lower electronic states, magnetic ones included. The values in HSE06-D3(BJ), optB88-vdW, rev-vdW-DF2 and ωB97M-V are such single points on r²SCAN+rVV10's structures, and not those methods' own minima or saddles.", "search": "The structures were proposed by the potential PET-MAD (PET-MAD-S 1.6, learned from r²SCAN without spin), with D3(BJ) added. For binding, the whole precursor was dropped on the layer from up to 32 starts, and the lowest were briefly annealed with the layer. A reaction's own start counts as bound too, unless the potential's way in to it has a hump that would hinder it. A lower start behind such a hump is noted, or listed as a reaction if it binds by over 1.8 eV. Each search's energies count from the lowest, in DFT, of a few forms of the layer alone, among them any lower one that it had itself made. These reactions were searched, unless a note says otherwise: the sort that is fastest on the clean face and up to two others, at the roomiest places that the layer leaves, and the likeliest of a few sorts of attack on the inhibitor. For each, the precursor was lowered into the layer from up to 32 starts, held with its bonds half made, and annealed. The lowest structures were climbed to saddles, or scanned along those bonds. Where the top was low, the precursor was also drawn back out by stages, to look for a higher point on its way in. DFT then converged the best path's top and its products, but didn't follow the path between them. A saddle has a negative curvature in DFT along the reacting bonds, and may have soft unstable motions besides. Where none was reached, the top is a structure that springs held, without the springs' energy, which can lie above or below the true saddle. Where the way in has a top too, the values are for the one whose free energy at 500 K is estimated to be higher, and each rate takes whichever is higher by its own method and temperature. A second learned potential also annealed some of the best structures, and its structure is used where DFT found that clearly lower. A lower pose or path, or another reaction altogether, may exist.", "states": "All of these are r²SCAN+rVV10's, unless a key names another method. An atom's number is its place in the cell, and a bonded neighbour is any atom within about 1.3 times the sum of the covalent radii, which at a saddle can be a mere contact. Energies count from the surface before the step, with any arriving gas far away. A slab's gap and edges are those of the whole thin slab at its k-points, surface states and underside included, so they aren't the material's own. The dipole is the whole cell's, and is positive where its positive end is on top. The room above a site is the mean distance to the inhibitors' nearest heavy atom from points 1.5, 3 and 4.5 Å above it, each counted up to 6 Å. Positions are those of the precursor and the atoms that hold it, with the vacuum along +z.", "rates": "Rates are by transition-state theory, from each named method's energies on r²SCAN+rVV10's structures, with a value for each temperature. The spread is the range of the methods' logarithms. rev-vdW-DF2 and optB88-vdW are close kin, so their agreement shows little. Gases are ideal, with their translation, rigid rotation, symmetry number and spin. Calculated vibrations are r²SCAN+rVV10's harmonic ones, of the whole molecule and of the surface's light atoms that it engages. A small imaginary one counts as real, and any under 50 cm⁻¹ is raised to that. Estimated vibrations come from a rule of ours, which turns a gas's rigid motions into soft vibrations and is fitted to calculated ones, so their prefactors are only typical ones. On 919 calculated states, most of them outside that fit, it misses the free energy's thermal part by 12% on average (about 13-fold in a rate at 280 °C), and by far more with bulky ligands, so it's shifted to match a like calculated state where there is one. For a bulky precursor that is bonded or reacting on an insulator's layer, that shift instead comes from fits of ours to how tightly its structure is held, made on about 4,000 calculated states. With each face left out in turn, they miss those states' thermal part by 5% on average (about threefold in a rate at 250 °C). They're less sure in the most crowded states, and at a top that is no saddle. Every site is taken to cover 0.2 nm², to match the calculated one, to ignore its neighbours and to trap each molecule that strikes it while it's empty. Desorption follows from that by detailed balance. “At once” marks a constant over kT/h, about 10¹³ s⁻¹, where this theory fails and no spread is given. A reaction's rate is how fast an unreacted site is converted for good, if that were its only reaction. A product can fall back until its by-product leaves, or until a further step uses it up, which is assumed to take a second. Only the time that a site spends unreacted is counted, so a rate can exceed that step's. The rate includes the wait for a molecule, so it can't exceed the collisions, and methods that all reach that limit may still differ on the barrier. Tunnelling, other conformers and a weakly bound molecule's free gliding are left out, so the spread isn't the whole error. These are single steps on an ideal face, and not rates of growth."}, "known_errors": ["This method's transition states missed our check against measurements: r²SCAN+rVV10 put 18 of 19, mostly of small molecules on silicon and metals, lower against the gas than experiments do, and was off by 0.38 eV on average (76% of their mean size, or 3.7 decades in a rate at 250 °C), and rev-vdW-DF2 by 0.30 eV (59%). A second check judged r²SCAN+rVV10's mean errors by pass marks that we fixed beforehand. Its measurements are mostly of small molecules, and its desorptions mostly of weakly bound ones, near 200 K. The 55 free-energy barriers to desorption from metals were 22% off, mostly too high, which passes, but is no better than guessing one value for all (rev-vdW-DF2 was 30% off, mostly too low, and misses). Without Au and Ag r²SCAN+rVV10's error is 32%, which would miss. The 31 on bare oxides and graphite were 18% off, which passes (rev-vdW-DF2 was 29% off, and misses). The 20 prefactors of desorption were 1.5 decades off, mostly too high, which only just passes, but is no better than guessing one value for all. The 16 free-energy barriers to a first reaction on metals were 26% off, mostly too low, which misses (rev-vdW-DF2 was 26% off, mostly too low, and misses). The 14 free-energy barriers to a layer's decomposition on metals were 51% off, mostly too high, which misses, and is no better than guessing one value for all (rev-vdW-DF2 was 50% off, and misses). The worst was four times too high, in a perfect layer that left its fragments no free site, and 3 more layers gave no value. The 10 chances that a precursor reacts at a collision were 4.2 decades off, too high in 8, which misses, and is no better than guessing one value for all (rev-vdW-DF2 was 4.0 decades off, too high in 8, and misses). About half of those references are our estimates from the dose that saturates a face, whereas the calculation is for its best site. The 12 chances that H₂ or CH₄ reacts at a collision with a metal were 1.6 decades off, too high in 12, which passes (rev-vdW-DF2 was 1.0 decades off, too high in 10, and passes). The 43 full layers' densities were 27% off, which misses. On metals the outcome was right for 42 of 43 molecules that react on heating, and 18 of 27 that leave whole, which misses. Another 5 of its slowest cases hadn't ended. No rate was checked for a precursor of Mo, Ru or Hf, on a native oxide, or for any precursor on a layer.", "The layer is one packing in a small periodic cell, on an ideal slab, and a missing molecule repeats in every cell. A real layer has a range of gaps, and boundaries and dirt, and can spread aside to make room. A co-reactant can also change it, as by hydrolysing a silane's remaining ligands. So these numbers don't say whether a real film grows. No barrier in a layer has been checked against a measurement.", "Forty cases on layers were searched again, from another seed and with twice the effort. In r²SCAN+rVV10, 76 bound states moved by 0.06 eV on average (5% of the binding), and three were lower by 0.2 to 0.9 eV. 126 reactions' tops moved by 0.15 eV (13% of their mean distance from the gas's level): 12 were lower by 0.2 to 1.3 eV, and 14 higher by 0.2 to 1.0. So the fastest rate at 250 °C moved over a hundredfold on 17 of 75 faces. Both searches share their potentials and their rules for sites, and can miss the same path.", "Outside the rates, energies are electronic ones, extrapolated to no smearing, with no zero-point, thermal or entropy terms and no spin–orbit coupling. They hold for this slab and coverage, and the slab's size wasn't varied for this case.", "These are calculated steps on ideal slabs, and no forecast of whether or where a film grows, even where the methods agree. A rule that we built on such steps called 22 of 50 published cases of selective deposition rightly (44%), where always saying “no selectivity” gets 25.", "The Al₂O₃ slab isn't in its lowest form. The values here count from the slab as it was prepared, unless they say otherwise."], "doubts": ["This is one patch of 1.1 nm² of one glass, whose sites differ from each other and from other patches'."], "on_the_full_layer": {"the_layer_alone": {"room_above_the_roomiest_site_Å": 3.3, "gap_eV": {"r²SCAN+rVV10": 4.08, "HSE06-D3(BJ)": 4.98}, "band_edges_from_the_vacuum_eV": {"r²SCAN+rVV10": {"highest_filled": -6.45, "lowest_empty": -2.37}, "HSE06-D3(BJ)": {"highest_filled": -7.12, "lowest_empty": -2.15}}, "dipole_e_Å": -0.4}, "binding": {"value": {"quantity": "adsorption energy of the whole precursor, which is negative where it binds", "eV": {"r²SCAN+rVV10": -0.61, "HSE06-D3(BJ)": -0.67, "optB88-vdW": -0.76, "rev-vdW-DF2": -0.54, "ωB97M-V": -0.64}, "agreement": "The slab's 5 methods with dispersion agree on the sign, and span 0.22 eV, or 36% of r²SCAN+rVV10's value."}, "held_by": "no bond or hydrogen bond, going by distances", "shortest_distances_Å": {"its Ga to an inhibitor's H": 2.69}, "height_of_its_Ga_above_the_undisturbed_layer's_highest_heavy_atom_Å": 0.3, "bader_charge_of_the_bound_molecule_e": 0.01}, "reactions": [{"sort": "exchange of its Me with the face's O–H", "equation": "O–H* + GaMe₃ → O–GaMe₂* + CH₄", "outcome": "DFT converged a saddle, which in the learned potential leads from the whole precursor to the products. On the way in between the inhibitors, the potential found no hump that lay above both its own top of the reaction and a level 1.1 eV under the gas.", "values": [{"quantity": "energy of the saddle, from the layer and the gas apart", "eV": {"r²SCAN+rVV10": 0.31, "HSE06-D3(BJ)": 0.39, "optB88-vdW": 0.24, "rev-vdW-DF2": 0.47, "ωB97M-V": 0.38}, "agreement": "The slab's 5 methods with dispersion agree on the sign, and span 0.23 eV, or 74% of r²SCAN+rVV10's value."}, {"quantity": "barrier, from the bound precursor to the saddle", "eV": {"r²SCAN+rVV10": 0.92, "HSE06-D3(BJ)": 1.06, "optB88-vdW": 1.0, "rev-vdW-DF2": 1.01, "ωB97M-V": 1.02}, "agreement": "The slab's 5 methods with dispersion span 0.14 eV, or 15% of r²SCAN+rVV10's value."}, {"quantity": "that top less the same reaction's on the clean face, each from its own reactants apart, in its own cell and at its own best site, which needn't be the same one", "eV": {"r²SCAN+rVV10": 1.21, "HSE06-D3(BJ)": 1.18, "optB88-vdW": 1.09, "rev-vdW-DF2": 1.14, "ωB97M-V": 1.11}, "agreement": "The slab's 5 methods with dispersion agree on the sign, and span 0.12 eV, or 10% of r²SCAN+rVV10's value."}, {"quantity": "reaction energy with all the products on the surface, from the layer and the gas apart", "eV": {"r²SCAN+rVV10": -1.51, "HSE06-D3(BJ)": -1.46, "optB88-vdW": -1.57, "rev-vdW-DF2": -1.27, "ωB97M-V": -1.58}, "agreement": "The slab's 5 methods with dispersion agree on the sign, and span 0.31 eV, or 21% of r²SCAN+rVV10's value."}, {"quantity": "reaction energy with its last product in the gas, from the layer and the gas apart", "eV": {"r²SCAN+rVV10": -1.34, "HSE06-D3(BJ)": -1.3, "optB88-vdW": -1.34, "rev-vdW-DF2": -1.14, "ωB97M-V": -1.39}, "agreement": "The slab's 5 methods with dispersion agree on the sign, and span 0.25 eV, or 19% of r²SCAN+rVV10's value."}], "states": [{"state": "the reaction's top", "energy_eV": 0.31, "lengths_Å": {"H101–C157": 1.32, "Ga148–O100": 2.94, "O100–H101": 1.31, "Ga148–C157": 2.26}, "height_of_its_Ga_above_the_undisturbed_layer's_highest_heavy_atom_Å": -1.1, "bonded_neighbours_Å": {"O100": "Al84 1.77, Al75 1.83", "H101": "C157 1.32", "Ga148": "C149 1.95, C153 1.95, C157 2.26, O105 2.06", "C157": "H159 1.09, H158 1.09, H160 1.09, H101 1.32, Ga148 2.26"}, "bader_charges_e": {"O100": -1.59, "H101": 0.42, "Ga148": 1.46, "C157": -0.44}, "gap_eV": {"r²SCAN+rVV10": 4.13, "HSE06-D3(BJ)": 4.98}, "dipole_e_Å": -0.24}, {"state": "the products on the surface", "energy_eV": -1.51, "lengths_Å": {"H101–C157": 1.09, "Ga148–O100": 1.92, "O100–H101": 3.68, "Ga148–C157": 3.76}, "height_of_its_Ga_above_the_undisturbed_layer's_highest_heavy_atom_Å": -1.7, "bonded_neighbours_Å": {"O100": "Al84 1.79, Al75 1.89, Ga148 1.92", "H101": "C157 1.09", "Ga148": "O100 1.92, O105 2.09, C153 1.96, C149 1.96", "C157": "H160 1.09, H101 1.09, H159 1.09, H158 1.09"}, "bader_charges_e": {"O100": -1.6, "H101": 0.0, "Ga148": 1.53, "C157": 0.01}, "gap_eV": {"r²SCAN+rVV10": 4.0, "HSE06-D3(BJ)": 4.79}, "dipole_e_Å": -0.28}, {"state": "the surface without what leaves", "energy_eV": -1.34, "lengths_Å": {"Ga148–O100": 1.92}, "height_of_its_Ga_above_the_undisturbed_layer's_highest_heavy_atom_Å": -1.6, "bonded_neighbours_Å": {"O100": "Al84 1.79, Al75 1.89, Ga148 1.92", "Ga148": "O100 1.92, O105 2.09, C153 1.95, C149 1.96"}, "bader_charges_e": {"O100": -1.6, "Ga148": 1.54}, "gap_eV": {"r²SCAN+rVV10": 3.98, "HSE06-D3(BJ)": 4.78}, "dipole_e_Å": -0.29}], "positions_Å": {"the reaction's top": "Al75 9.10 2.48 15.78; Al84 8.08 -0.01 15.81; O100 7.59 1.62 16.32; H101 6.97 2.35 17.21; O105 9.74 2.75 17.48; Ga148 8.17 3.17 18.75; C149 8.35 5.08 19.07; H150 8.18 5.66 18.16; H151 9.34 5.34 19.45; H152 7.62 5.39 19.81; C153 7.89 1.84 20.15; H154 8.75 1.68 20.79; H155 7.57 0.88 19.74; H156 7.07 2.23 20.77; C157 6.08 3.06 17.89; H158 5.64 3.51 17.00; H159 5.47 2.22 18.23; H160 6.02 3.83 18.66"}}, {"sort": "an attack across the Si–O bond that anchors the inhibitor", "equation": "O–[C₃H₉Si]* + GaMe₃ → O–GaMe₂* + [C₃H₉Si]Me", "outcome": "DFT converged a saddle, which in the learned potential leads from the whole precursor to the products. On the way in between the inhibitors, the potential found no hump that lay above both its own top of the reaction and a level 1.1 eV under the gas.", "values": [{"quantity": "energy of the saddle, from the layer and the gas apart", "eV": {"r²SCAN+rVV10": 1.18, "HSE06-D3(BJ)": 1.26, "optB88-vdW": 1.21, "rev-vdW-DF2": 1.42, "ωB97M-V": 1.11}, "agreement": "The slab's 5 methods with dispersion agree on the sign, and span 0.31 eV, or 26% of r²SCAN+rVV10's value."}, {"quantity": "barrier, from the bound precursor to the saddle", "eV": {"r²SCAN+rVV10": 1.78, "HSE06-D3(BJ)": 1.93, "optB88-vdW": 1.97, "rev-vdW-DF2": 1.96, "ωB97M-V": 1.75}, "agreement": "The slab's 5 methods with dispersion span 0.22 eV, or 12% of r²SCAN+rVV10's value."}, {"quantity": "reaction energy with all the products on the surface, from the layer and the gas apart", "eV": {"r²SCAN+rVV10": -0.15, "HSE06-D3(BJ)": -0.18, "optB88-vdW": -0.3, "rev-vdW-DF2": -0.07, "ωB97M-V": -0.19}, "agreement": "The slab's 5 methods with dispersion agree on the sign, and span 0.23 eV, or 153% of r²SCAN+rVV10's value."}, {"quantity": "reaction energy with its last product in the gas, from the layer and the gas apart", "eV": {"r²SCAN+rVV10": 0.38, "HSE06-D3(BJ)": 0.44, "optB88-vdW": 0.44, "rev-vdW-DF2": 0.41, "ωB97M-V": 0.45}, "agreement": "The slab's 5 methods with dispersion agree on the sign, and span 0.07 eV, or 18% of r²SCAN+rVV10's value."}], "states": [{"state": "the reaction's top", "energy_eV": 1.18, "lengths_Å": {"Si109–C149": 2.15, "Ga148–O105": 1.91, "Si109–O105": 1.86, "Ga148–C149": 2.29}, "height_of_its_Ga_above_the_undisturbed_layer's_highest_heavy_atom_Å": -1.5, "bonded_neighbours_Å": {"O105": "Al75 1.77, Si109 1.86, Ga148 1.91", "Si109": "O105 1.86, C118 1.89, C114 1.94, C110 1.94, C149 2.15", "Ga148": "O105 1.91, C153 1.94, C157 1.97, C149 2.29", "C149": "H152 1.09, H150 1.09, H151 1.11, Si109 2.15, Ga148 2.29"}, "bader_charges_e": {"O105": -1.6, "Si109": 2.96, "Ga148": 1.49, "C149": -0.62}, "gap_eV": {"r²SCAN+rVV10": 3.2, "HSE06-D3(BJ)": 3.93}, "dipole_e_Å": -0.44}, {"state": "the products on the surface", "energy_eV": -0.15, "lengths_Å": {"Si109–C149": 1.88, "Ga148–O105": 1.81, "Si109–O105": 4.43, "Ga148–C149": 3.59}, "height_of_its_Ga_above_the_undisturbed_layer's_highest_heavy_atom_Å": -2.1, "bonded_neighbours_Å": {"O105": "Al75 1.71, Ga148 1.81", "Si109": "C118 1.87, C114 1.87, C110 1.88, C149 1.88", "Ga148": "O105 1.81, C153 1.95, C157 1.96", "C149": "H151 1.09, H152 1.09, H150 1.09, Si109 1.88"}, "bader_charges_e": {"O105": -1.5, "Si109": 2.94, "Ga148": 1.5, "C149": -0.75}, "gap_eV": {"r²SCAN+rVV10": 3.39, "HSE06-D3(BJ)": 4.29}, "dipole_e_Å": -0.45}, {"state": "the surface without what leaves", "energy_eV": 0.38, "lengths_Å": {"Ga148–O105": 1.79}, "height_of_its_Ga_above_the_undisturbed_layer's_highest_heavy_atom_Å": -1.9, "bonded_neighbours_Å": {"O105": "Al75 1.71, Ga148 1.79", "Ga148": "O105 1.79, C153 1.95, C157 1.96"}, "bader_charges_e": {"O105": -1.5, "Ga148": 1.49}, "gap_eV": {"r²SCAN+rVV10": 3.45, "HSE06-D3(BJ)": 4.35}, "dipole_e_Å": -0.38}]}], "not_searched": ["The clean face's reaction GaMe₃ → GaMe₂* + Me* wasn't searched here."], "rates": {"celsius": [150, 250, 350], "gas_pressure_Pa": 10, "log10_collisions_with_a_site_per_second": [4.4, 4.3, 4.3], "the_whole_molecule": {"vibrations": "estimated", "entropy_of_adsorption_J_per_mol_K_at_250_C_and_1_bar": -153, "desorption": {"log10_prefactor_per_second_at_250_C": 16.1, "arrhenius_activation_energy_eV_at_250_C": {"r²SCAN+rVV10": 0.5, "rev-vdW-DF2": 0.43, "optB88-vdW": 0.65, "HSE06-D3(BJ)": 0.56, "ωB97M-V": 0.53}, "log10_rate_constant_per_second": {"r²SCAN+rVV10": [10.2, 11.3, 12.1], "rev-vdW-DF2": [11.0, 12.0, 12.6], "optB88-vdW": [8.4, 9.9, 10.8], "HSE06-D3(BJ)": [9.4, 10.7, 11.6], "ωB97M-V": [9.8, 11.0, 11.8], "spread": [2.6, 2.1, 1.8]}}, "log10_share_of_sites_taken_if_it_did_not_react": {"r²SCAN+rVV10": [-5.8, -7.0, -7.8], "rev-vdW-DF2": [-6.6, -7.6, -8.3], "optB88-vdW": [-4.0, -5.5, -6.5], "HSE06-D3(BJ)": [-5.1, -6.4, -7.3], "ωB97M-V": [-5.4, -6.7, -7.5], "spread": [2.6, 2.1, 1.8]}}, "reactions": [{"equation": "O–H* + GaMe₃ → O–GaMe₂* + CH₄", "vibrations": "calculated and estimated", "over_its_transition_state_from_the_bound_molecule": {"log10_prefactor_per_second_at_250_C": 10.0, "arrhenius_activation_energy_eV_at_250_C": {"r²SCAN+rVV10": 0.82, "rev-vdW-DF2": 0.91, "optB88-vdW": 0.9, "HSE06-D3(BJ)": 0.96, "ωB97M-V": 0.92}, "log10_rate_constant_per_second": {"r²SCAN+rVV10": [0.2, 2.1, 3.3], "rev-vdW-DF2": [-0.9, 1.2, 2.6], "optB88-vdW": [-0.8, 1.3, 2.7], "HSE06-D3(BJ)": [-1.5, 0.7, 2.2], "ωB97M-V": [-1.0, 1.1, 2.5], "spread": [1.7, 1.4, 1.1]}}, "log10_reverse_rate_constant_per_second": {"r²SCAN+rVV10": [-6.9, -3.0, -0.4], "rev-vdW-DF2": [-6.0, -2.3, 0.2], "optB88-vdW": [-6.7, -2.9, -0.3], "HSE06-D3(BJ)": [-7.2, -3.3, -0.6], "ωB97M-V": [-8.5, -4.4, -1.5], "spread": [2.5, 2.1, 1.7]}, "desorption_of_its_by_product": "at once", "log10_chance_that_a_colliding_molecule_reacts_before_it_leaves": {"r²SCAN+rVV10": [-10.0, -9.2, -8.7], "rev-vdW-DF2": [-11.9, -10.8, -10.0], "optB88-vdW": [-9.1, -8.6, -8.2], "HSE06-D3(BJ)": [-10.9, -10.0, -9.4], "ωB97M-V": [-10.8, -9.9, -9.3], "spread": [2.8, 2.2, 1.8]}, "log10_rate_per_site_per_second_if_it_were_the_only_reaction": {"r²SCAN+rVV10": [-5.6, -4.9, -4.4], "rev-vdW-DF2": [-7.5, -6.5, -5.7], "optB88-vdW": [-4.8, -4.3, -3.9], "HSE06-D3(BJ)": [-6.5, -5.7, -5.1], "ωB97M-V": [-6.4, -5.6, -5.0], "spread": [2.7, 2.2, 1.8]}}, {"equation": "O–[C₃H₉Si]* + GaMe₃ → O–GaMe₂* + [C₃H₉Si]Me, where the inhibitor's group is in square brackets", "vibrations": "estimated", "over_its_transition_state_from_the_bound_molecule": {"log10_prefactor_per_second_at_250_C": 9.1, "log10_rate_constant_per_second": {"r²SCAN+rVV10": [-12.2, -8.1, -5.4], "rev-vdW-DF2": [-14.3, -9.8, -6.8], "optB88-vdW": [-14.4, -9.9, -6.8], "HSE06-D3(BJ)": [-13.9, -9.5, -6.5], "ωB97M-V": [-11.8, -7.8, -5.1], "spread": [2.6, 2.1, 1.7]}}, "log10_rate_per_site_per_second_if_it_were_the_only_reaction": {"r²SCAN+rVV10": [-18.0, -15.1, -13.1], "rev-vdW-DF2": [-20.9, -17.5, -15.1], "optB88-vdW": [-18.4, -15.4, -13.4], "HSE06-D3(BJ)": [-19.0, -15.9, -13.8], "ωB97M-V": [-17.2, -14.5, -12.6], "spread": [3.7, 3.0, 2.5]}}]}}, "on_the_layer_with_one_molecule_missing": {"the_layer_alone": {"room_above_the_roomiest_site_Å": 4.3, "gap_eV": {"r²SCAN+rVV10": 4.16, "HSE06-D3(BJ)": 5.06}, "band_edges_from_the_vacuum_eV": {"r²SCAN+rVV10": {"highest_filled": -6.48, "lowest_empty": -2.32}, "HSE06-D3(BJ)": {"highest_filled": -7.15, "lowest_empty": -2.1}}, "dipole_e_Å": -0.36}, "binding": {"value": {"quantity": "adsorption energy of the whole precursor, which is negative where it binds", "eV": {"r²SCAN+rVV10": -1.28, "HSE06-D3(BJ)": -1.31, "optB88-vdW": -1.33, "rev-vdW-DF2": -1.06, "ωB97M-V": -1.31}, "agreement": "The slab's 5 methods with dispersion agree on the sign, and span 0.27 eV, or 21% of r²SCAN+rVV10's value."}, "held_by": "bonding of its Ga to the face's O", "shortest_distances_Å": {"its Ga to the face's O": 2.07}, "height_of_its_Ga_above_the_undisturbed_layer's_highest_heavy_atom_Å": -1.5, "bader_charge_of_the_bound_molecule_e": -0.05}, "reactions": [{"sort": "exchange of its Me with the face's O–H", "equation": "O–H* + GaMe₃ → O–GaMe₂* + CH₄", "outcome": "DFT converged a saddle, which in the learned potential leads from the whole precursor to the products. On the way in between the inhibitors, the potential found no hump that lay above both its own top of the reaction and a level 1.1 eV under the gas.", "values": [{"quantity": "energy of the saddle, from the layer and the gas apart", "eV": {"r²SCAN+rVV10": -0.92, "HSE06-D3(BJ)": -0.81, "optB88-vdW": -0.93, "rev-vdW-DF2": -0.68, "ωB97M-V": -0.79}, "agreement": "The slab's 5 methods with dispersion agree on the sign, and span 0.25 eV, or 27% of r²SCAN+rVV10's value."}, {"quantity": "barrier, from the bound precursor to the saddle", "eV": {"r²SCAN+rVV10": 0.37, "HSE06-D3(BJ)": 0.49, "optB88-vdW": 0.4, "rev-vdW-DF2": 0.38, "ωB97M-V": 0.51}, "agreement": "The slab's 5 methods with dispersion span 0.14 eV, or 38% of r²SCAN+rVV10's value."}, {"quantity": "that top less the same reaction's on the clean face, each from its own reactants apart, in its own cell and at its own best site, which needn't be the same one", "eV": {"r²SCAN+rVV10": -0.02, "HSE06-D3(BJ)": -0.02, "optB88-vdW": -0.08, "rev-vdW-DF2": -0.01, "ωB97M-V": -0.06}, "agreement": "The slab's 5 methods with dispersion agree on the sign, and span 0.07 eV."}, {"quantity": "reaction energy with all the products on the surface, from the layer and the gas apart", "eV": {"r²SCAN+rVV10": -2.68, "HSE06-D3(BJ)": -2.66, "optB88-vdW": -2.76, "rev-vdW-DF2": -2.41, "ωB97M-V": -2.71}, "agreement": "The slab's 5 methods with dispersion agree on the sign, and span 0.35 eV, or 13% of r²SCAN+rVV10's value."}, {"quantity": "reaction energy with its last product in the gas, from the layer and the gas apart", "eV": {"r²SCAN+rVV10": -2.43, "HSE06-D3(BJ)": -2.38, "optB88-vdW": -2.41, "rev-vdW-DF2": -2.17, "ωB97M-V": -2.43}, "agreement": "The slab's 5 methods with dispersion agree on the sign, and span 0.26 eV, or 11% of r²SCAN+rVV10's value."}], "states": [{"state": "the reaction's top", "energy_eV": -0.92, "lengths_Å": {"H109–C145": 1.4, "Ga136–O85": 2.94, "O85–H109": 1.24, "Ga136–C145": 2.16}, "height_of_its_Ga_above_the_undisturbed_layer's_highest_heavy_atom_Å": -2.0, "other_changes_among_the_surface's_own_bonds": "O74–Al83 parted", "bonded_neighbours_Å": {"O85": "H109 1.24, Al83 1.79, Al73 1.84", "H109": "O85 1.24, C145 1.40", "Ga136": "C137 1.96, C141 1.97, C145 2.16, O107 1.97", "C145": "H147 1.09, H148 1.09, H146 1.10, H109 1.40, Ga136 2.16"}, "bader_charges_e": {"O85": -1.57, "H109": 0.47, "Ga136": 1.47, "C145": -0.51}, "gap_eV": {"r²SCAN+rVV10": 4.37, "HSE06-D3(BJ)": 5.22}, "dipole_e_Å": -0.08}, {"state": "the products on the surface", "energy_eV": -2.68, "lengths_Å": {"H109–C145": 1.09, "Ga136–O85": 1.97, "O85–H109": 5.96, "Ga136–C145": 4.68}, "height_of_its_Ga_above_the_undisturbed_layer's_highest_heavy_atom_Å": -2.9, "other_changes_among_the_surface's_own_bonds": "O74–Al83 parted", "bonded_neighbours_Å": {"O85": "Al83 1.78, Al73 1.85, Ga136 1.97", "H109": "C145 1.09", "Ga136": "C137 1.94, C141 1.95, O107 1.95, O85 1.97", "C145": "H147 1.09, H148 1.09, H146 1.09, H109 1.09"}, "bader_charges_e": {"O85": -1.62, "H109": -0.01, "Ga136": 1.53, "C145": 0.0}, "gap_eV": {"r²SCAN+rVV10": 4.24, "HSE06-D3(BJ)": 5.13}, "dipole_e_Å": -0.1}, {"state": "the surface without what leaves", "energy_eV": -2.43, "lengths_Å": {"Ga136–O85": 1.97}, "height_of_its_Ga_above_the_undisturbed_layer's_highest_heavy_atom_Å": -2.9, "other_changes_among_the_surface's_own_bonds": "O74–Al83 parted", "bonded_neighbours_Å": {"O85": "Al83 1.78, Al73 1.85, Ga136 1.97", "Ga136": "C137 1.94, C141 1.95, O107 1.95, O85 1.97"}, "bader_charges_e": {"O85": -1.62, "Ga136": 1.53}, "gap_eV": {"r²SCAN+rVV10": 4.24, "HSE06-D3(BJ)": 5.13}, "dipole_e_Å": -0.09}], "positions_Å": {"the reaction's top": "Al73 2.84 8.34 14.93; Al83 4.98 10.83 14.28; O85 3.52 10.05 14.97; O107 3.24 8.35 16.76; H109 2.91 10.54 15.94; Ga136 3.37 9.96 17.90; C137 2.75 9.42 19.69; H138 2.51 8.35 19.74; H139 3.54 9.62 20.41; H140 1.86 9.97 20.00; C141 5.06 10.94 17.72; H142 5.38 11.31 18.70; H143 5.85 10.29 17.33; H144 4.92 11.79 17.05; C145 1.96 11.13 16.76; H146 1.58 11.36 17.77; H147 1.08 10.73 16.25; H148 2.18 12.13 16.37"}}, {"sort": "an attack across the Si–O bond that anchors the inhibitor", "equation": "O–[C₃H₉Si]* + GaMe₃ → O–GaMe₂* + [C₃H₉Si]Me", "outcome": "DFT converged a saddle. On the way in between the inhibitors, the potential found no hump that lay above both its own top of the reaction and a level 1.1 eV under the gas.", "doubts": ["Some of these results are doubtful; see the notes after them."], "values": [{"quantity": "energy of the saddle, from the layer and the gas apart", "eV": {"r²SCAN+rVV10": 1.0, "HSE06-D3(BJ)": 0.99, "optB88-vdW": 0.94, "rev-vdW-DF2": 1.13, "ωB97M-V": 1.0}, "agreement": "The slab's 5 methods with dispersion agree on the sign, and span 0.19 eV, or 19% of r²SCAN+rVV10's value."}, {"quantity": "barrier, from the bound precursor to the saddle", "eV": {"r²SCAN+rVV10": 2.29, "HSE06-D3(BJ)": 2.3, "optB88-vdW": 2.26, "rev-vdW-DF2": 2.19, "ωB97M-V": 2.31}, "agreement": "The slab's 5 methods with dispersion span 0.12 eV, or 5% of r²SCAN+rVV10's value."}, {"quantity": "reaction energy with all the products on the surface, from the layer and the gas apart", "eV": {"r²SCAN+rVV10": 0.07, "HSE06-D3(BJ)": 0.0, "optB88-vdW": -0.14, "rev-vdW-DF2": 0.08, "ωB97M-V": 0.08}, "agreement": "The slab's 5 methods with dispersion disagree on the sign, and span 0.22 eV, about a value near zero."}, {"quantity": "reaction energy with its last product in the gas, from the layer and the gas apart", "eV": {"r²SCAN+rVV10": 0.61, "HSE06-D3(BJ)": 0.61, "optB88-vdW": 0.55, "rev-vdW-DF2": 0.54, "ωB97M-V": 0.67}, "agreement": "The slab's 5 methods with dispersion agree on the sign, and span 0.13 eV, or 21% of r²SCAN+rVV10's value."}], "states": [{"state": "the reaction's top", "energy_eV": 1.0, "lengths_Å": {"Si110–C137": 2.26, "Ga136–O105": 1.91, "Si110–O105": 1.86, "Ga136–C137": 2.15}, "height_of_its_Ga_above_the_undisturbed_layer's_highest_heavy_atom_Å": -2.0, "bonded_neighbours_Å": {"O105": "Al75 1.76, Si110 1.86, Ga136 1.91", "Si110": "O105 1.86, C115 1.89, C119 1.90, C111 1.94, C137 2.26", "Ga136": "O105 1.91, C145 1.96, C141 1.97, C137 2.15", "C137": "H138 1.09, H140 1.09, H139 1.11, Ga136 2.15, Si110 2.26"}, "bader_charges_e": {"O105": -1.61, "Si110": 2.94, "Ga136": 1.48, "C137": -0.62}, "gap_eV": {"r²SCAN+rVV10": 3.28, "HSE06-D3(BJ)": 4.03}, "dipole_e_Å": -0.47}, {"state": "the products on the surface", "energy_eV": 0.07, "lengths_Å": {"Si110–C137": 1.88, "Ga136–O105": 1.77, "Si110–O105": 3.51, "Ga136–C137": 3.25}, "height_of_its_Ga_above_the_undisturbed_layer's_highest_heavy_atom_Å": -1.9, "bonded_neighbours_Å": {"O105": "Al75 1.71, Ga136 1.77", "Si110": "C115 1.87, C111 1.88, C119 1.88, C137 1.88", "Ga136": "O105 1.77, C145 1.95, C141 1.96", "C137": "H138 1.09, H139 1.09, H140 1.09, Si110 1.88"}, "bader_charges_e": {"O105": -1.5, "Si110": 2.94, "Ga136": 1.47, "C137": -0.72}, "gap_eV": {"r²SCAN+rVV10": 3.5, "HSE06-D3(BJ)": 4.38}, "dipole_e_Å": -0.29}, {"state": "the surface without what leaves", "energy_eV": 0.61, "lengths_Å": {"Ga136–O105": 1.77}, "height_of_its_Ga_above_the_undisturbed_layer's_highest_heavy_atom_Å": -2.0, "bonded_neighbours_Å": {"O105": "Al75 1.71, Ga136 1.77", "Ga136": "O105 1.77, C145 1.95, C141 1.96"}, "bader_charges_e": {"O105": -1.5, "Ga136": 1.47}, "gap_eV": {"r²SCAN+rVV10": 3.47, "HSE06-D3(BJ)": 4.37}, "dipole_e_Å": -0.26}], "notes_on_the_results": {"doubts": ["Its saddle wasn't followed down to the reactants and the products."]}}], "not_searched": ["The clean face's reaction GaMe₃ → GaMe₂* + Me* wasn't searched here."], "rates": {"celsius": [150, 250, 350], "gas_pressure_Pa": 10, "log10_collisions_with_a_site_per_second": [4.4, 4.3, 4.3], "the_whole_molecule": {"vibrations": "estimated", "entropy_of_adsorption_J_per_mol_K_at_250_C_and_1_bar": -192, "desorption": {"log10_prefactor_per_second_at_250_C": 18.1, "arrhenius_activation_energy_eV_at_250_C": {"r²SCAN+rVV10": 1.16, "rev-vdW-DF2": 0.94, "optB88-vdW": 1.2, "HSE06-D3(BJ)": 1.19, "ωB97M-V": 1.18}, "log10_rate_constant_per_second": {"r²SCAN+rVV10": [4.3, 6.9, 8.7], "rev-vdW-DF2": [6.9, 9.1, 10.5], "optB88-vdW": [3.8, 6.6, 8.4], "HSE06-D3(BJ)": [4.0, 6.7, 8.5], "ωB97M-V": [4.0, 6.7, 8.5], "spread": [3.1, 2.5, 2.1]}}, "log10_share_of_sites_taken_if_it_did_not_react": {"r²SCAN+rVV10": [-0.3, -2.6, -4.4], "rev-vdW-DF2": [-2.6, -4.8, -6.2], "optB88-vdW": [-0.1, -2.2, -4.1], "HSE06-D3(BJ)": [-0.1, -2.4, -4.2], "ωB97M-V": [-0.2, -2.4, -4.3], "spread": [2.5, 2.6, 2.1]}}, "reactions": [{"equation": "O–H* + GaMe₃ → O–GaMe₂* + CH₄", "vibrations": "calculated and estimated", "over_its_transition_state_from_the_bound_molecule": {"log10_prefactor_per_second_at_250_C": 11.5, "arrhenius_activation_energy_eV_at_250_C": {"r²SCAN+rVV10": 0.26, "rev-vdW-DF2": 0.28, "optB88-vdW": 0.29, "HSE06-D3(BJ)": 0.39, "ωB97M-V": 0.41}, "log10_rate_constant_per_second": {"r²SCAN+rVV10": [8.4, 9.0, 9.4], "rev-vdW-DF2": [8.2, 8.8, 9.3], "optB88-vdW": [8.0, 8.7, 9.1], "HSE06-D3(BJ)": [6.9, 7.7, 8.4], "ωB97M-V": [6.6, 7.6, 8.2], "spread": [1.8, 1.4, 1.2]}}, "log10_reverse_rate_constant_per_second": {"r²SCAN+rVV10": [-7.1, -3.4, -0.8], "rev-vdW-DF2": [-6.8, -3.1, -0.6], "optB88-vdW": [-8.1, -4.1, -1.5], "HSE06-D3(BJ)": [-8.2, -4.2, -1.6], "ωB97M-V": [-9.0, -4.9, -2.1], "spread": [2.2, 1.8, 1.5]}, "desorption_of_its_by_product": {"log10_rate_constant_per_second": {"r²SCAN+rVV10": ["at once", "at once", "at once"], "rev-vdW-DF2": ["at once", "at once", "at once"], "optB88-vdW": [11.8, 12.4, 12.8], "HSE06-D3(BJ)": [12.6, "at once", "at once"], "ωB97M-V": [12.7, "at once", "at once"]}}, "log10_chance_that_a_colliding_molecule_reacts_before_it_leaves": {"r²SCAN+rVV10": [0.0, 0.0, -0.1], "rev-vdW-DF2": [0.0, -0.4, -1.3], "optB88-vdW": [0.0, 0.0, -0.1], "HSE06-D3(BJ)": [0.0, 0.0, -0.4], "ωB97M-V": [0.0, -0.1, -0.5], "spread": [0.0, 0.4, 1.2]}, "log10_rate_per_site_per_second_if_it_were_the_only_reaction": {"r²SCAN+rVV10": [4.4, 4.3, 4.2], "rev-vdW-DF2": [4.4, 3.9, 3.0], "optB88-vdW": [4.4, 4.3, 4.2], "HSE06-D3(BJ)": [4.4, 4.3, 3.9], "ωB97M-V": [4.4, 4.3, 3.8], "spread": [0.0, 0.4, 1.2]}}, {"equation": "O–[C₃H₉Si]* + GaMe₃ → O–GaMe₂* + [C₃H₉Si]Me, where the inhibitor's group is in square brackets", "vibrations": "estimated", "over_its_transition_state_from_the_bound_molecule": {"log10_prefactor_per_second_at_250_C": 11.8, "log10_rate_constant_per_second": {"r²SCAN+rVV10": [-15.3, -10.2, -6.6], "rev-vdW-DF2": [-14.2, -9.3, -5.9], "optB88-vdW": [-15.0, -9.9, -6.4], "HSE06-D3(BJ)": [-15.5, -10.3, -6.7], "ωB97M-V": [-15.6, -10.4, -6.8], "spread": [1.4, 1.1, 0.9]}}, "log10_rate_per_site_per_second_if_it_were_the_only_reaction": {"r²SCAN+rVV10": [-15.6, -12.8, -11.1], "rev-vdW-DF2": [-16.8, -14.0, -12.1], "optB88-vdW": [-15.1, -12.1, -10.5], "HSE06-D3(BJ)": [-15.6, -12.6, -10.9], "ωB97M-V": [-15.7, -12.8, -11.0], "spread": [1.7, 1.9, 1.6]}}]}}, "run_times": ["annealing of the layer with the learned potential PET-MAD and D3(BJ), 2 runs (135 to 147 atoms): 353 to 649 s each on 16 vCPUs (AMD EPYC, Intel Xeon).", "search for the precursor's poses on the layer with the learned potential PET-MAD and D3(BJ), 2 runs (148 to 160 atoms): 918 to 1,011 s each on 16 vCPUs (AMD EPYC).", "search for the precursor's reaction in the layer with the learned potential PET-MAD and D3(BJ), 4 runs (148 to 160 atoms): 3,028 to 3,562 s each on 16 vCPUs (AMD EPYC, Intel Xeon).", "r²SCAN+rVV10 relaxation of a molecule in the DFT code, with the learned potential PET-MAD choosing the steps, 4 runs (5 to 17 atoms): 27 to 61 s each on 8 vCPUs (AMD EPYC).", "r²SCAN+rVV10 single point of a molecule in the DFT code, with a search for lower electronic states, 4 runs (5 to 17 atoms): 23 to 105 s each on 8 vCPUs (AMD EPYC, Intel Xeon).", "r²SCAN+rVV10 relaxation, with the learned potential PET-MAD choosing the steps, 18 runs (131 to 160 atoms): 26 to 309 s each on 16 vCPUs (AMD EPYC, Intel Xeon).", "anneals by molecular dynamics, and relaxations with a learned potential, and not DFT, 6 runs (148 to 160 atoms): 132 to 191 s each on one shared H100.", "r²SCAN+rVV10 single point, with a search for lower electronic states, 16 runs (131 to 160 atoms): 42 to 271 s each on 16 vCPUs (AMD EPYC, Intel Xeon).", "r²SCAN+rVV10 search for a saddle in the DFT code, with the learned potential PET-MAD choosing the steps, 4 runs (148 to 160 atoms): 154 to 406 s each on 16 vCPUs (Intel Xeon).", "rev-vdW-DF2 single point, with a search for lower electronic states, 2 runs (135 to 147 atoms): 54 to 55 s each on 16 vCPUs (AMD EPYC).", "optB88-vdW single point, with a search for lower electronic states, 2 runs (135 to 147 atoms): 37 to 41 s each on 16 vCPUs (AMD EPYC).", "HSE06-D3(BJ) single point, with a search for lower electronic states, 2 runs (135 to 147 atoms): 14 to 17 s each on one H200.", "ωB97M-V single point, with a search for lower electronic states, 2 runs (135 to 147 atoms): 23 to 24 s each on one H200.", "rev-vdW-DF2 single point of a molecule in the DFT code, with a search for lower electronic states, 4 runs (5 to 17 atoms): 16 to 47 s each on 8 vCPUs (AMD EPYC, Intel Xeon).", "optB88-vdW single point of a molecule in the DFT code, with a search for lower electronic states, 4 runs (5 to 17 atoms): 17 to 52 s each on 8 vCPUs (AMD EPYC, Intel Xeon).", "HSE06-D3(BJ) single point of a molecule in the DFT code, with a search for lower electronic states, 4 runs (5 to 17 atoms): 14 to 69 s each on 8 vCPUs (AMD EPYC, Intel Xeon).", "ωB97M-V single point of a molecule in the DFT code, with a search for lower electronic states, 4 runs (5 to 17 atoms): 60 to 149 s each on 8 vCPUs (AMD EPYC, Intel Xeon).", "rev-vdW-DF2 single points on 7 structures in the DFT code, with a search for lower electronic states, 2 runs (148 to 160 atoms): 335 to 357 s each on 16 vCPUs (AMD EPYC).", "optB88-vdW single points on 7 structures in the DFT code, with a search for lower electronic states, 2 runs (148 to 160 atoms): 267 to 2,069 s each on 16 vCPUs (AMD EPYC, Intel Xeon).", "HSE06-D3(BJ) single points on 7 structures in the DFT code, with a search for lower electronic states, 2 runs (148 to 160 atoms): 1,146 to 1,222 s each on 16 vCPUs (AMD EPYC).", "ωB97M-V single points on 7 structures in the DFT code, with a search for lower electronic states, 2 runs (148 to 160 atoms): 2,930 to 9,659 s each on 16 vCPUs (AMD EPYC, Intel Xeon).", "r²SCAN+rVV10 force constants by finite differences in the DFT code, 6 runs (135 to 160 atoms): 159 to 643 s each on 16 vCPUs (AMD EPYC, Intel Xeon).", "r²SCAN+rVV10 force constants by finite differences in the DFT code (13 atoms): 1,947 s on 8 vCPUs (Intel Xeon)."]}